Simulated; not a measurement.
{"formula": "Yb2Sn2O7", "space_group": "Fd-3m", "property": "band gap", "method": {"name": "HSE06, without phonons or spin–orbit coupling", "program": "dft", "known_error": "We have no test on such magnets, and in our tests on 44 magnetic insulators of 3d metals HSE06 missed the measured gap by 0.7 eV on average."}, "notes": ["Spin–orbit coupling, which is left out, splits a partly filled f shell, and may change this gap markedly.", "The remaining notes are on the crystal's structure and ground state.", "r²SCAN binds trivalent Yb too weakly, by about 0.6 eV for each Yb atom beyond its usual error, and divalent YbCl₂ by 0.4, in our tests against measurement. It also puts Yb's filled 4f levels too high, which narrows the gap of a compound of divalent Yb or closes it.", "r²SCAN can choose the wrong magnetic order, or give one to a crystal that really has none."], "caution": "The crystal's structure or ground state is in some doubt; see the notes after the results.", "structure": {"origin_choice": 2, "cell": {"a": 10.319}, "sites": [["Yb", "16c", 0, 0, 0], ["Sn", "16d", 0.5, 0.5, 0.5], ["O", "8a", 0.125, 0.125, 0.125], ["O", "48f", 0.4104, 0.125, 0.125]], "relaxed_in": "r²SCAN", "starting_structure": "a calculated one from the Materials Project"}, "values": {"band_gap_eV": 4.08, "gap_type": "direct", "valence_top_at": "Γ", "conduction_bottom_at": "Γ", "least_direct_gap_eV": 4.08, "band_gap_with_spin_orbit_eV": null}, "ground_state": {"method": "r²SCAN", "program": "dft", "energy_above_hull_meV_per_atom": 0, "band_gap_eV": 0.76, "band_gap_with_spin_orbit_eV": 0.59, "magnetic_order": "ferromagnetic", "kind_of_order_is_decided_in_this_method": false}, "notes_on_the_results": {"notes": ["Both edges belong to the minority spin.", "HSE06 with spin–orbit coupling isn't set up here for magnets. The change that the coupling makes in r²SCAN would leave a gap of 3.91 eV, but what it does to this partly filled shell there needn't hold in HSE06.", "The remaining notes are on the crystal's structure and ground state.", "The magnetic order is undecided, since the lowest states are too close to rank with confidence.", "The gap depends on the order: in r²SCAN and on the same k-points, another state, with opposed spins and no net moment, has a gap that is 0.10 eV wider."]}, "run_times": {"this_property": ["HSE06 single point with band energies (22 atoms, 3×3×3 k-mesh, bands at 3 k-points, spin-polarised): 1.9 min on 16 vCPUs (AMD EPYC)."]}}